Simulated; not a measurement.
{"series": "Ca through openings in monolayer 1T-PtS₂", "what_changes": "the opening", "about": "These values are gathered from the members' own records, and the series may have further members that aren't given here. A pair of members is compared in the methods that have both. The methods disagree on it if two put it in opposite orders, each by more than any stated margin, and it's otherwise too close to tell if one is within that margin. Signs are counted likewise. A percentage is null where the mean size is within the margin. Agreement between methods doesn't show that they're right.", "quantities": [{"quantity": "the barrier for one neutral atom to pass through, from where it lands on the upper face (0 where it falls into the opening; a low one can hide a deep trap, as it leaves out the energy to get away), in eV", "methods_and_checks": ["Plane-wave PAW DFT in our DFT code, on a neutral, free-standing sheet. r²SCAN+rVV10 (in TaS₂ and NbS₂, rev-vdW-DF2) relaxed the minima and paths, which the learned potential PET-MAD-S 1.6 proposed, and the other functionals are single points at its structures. The barriers are unchecked, as we found no measured one for a metal's passage through a known opening. Against related measurements, mostly on supported sheets or bulk crystals, r²SCAN+rVV10 missed two of our marks. Taking a top under the free atom's energy plus 0.3 eV as passable, it gave 4 of 5 reported outcomes (3 of them inferred with DFT's help), but not the only one that was blocked, Au at bilayer silica. For K on graphene it gave a binding 46% (0.46 eV) stronger, and a height just over 7% lower, than those on graphite, against marks of 25% and 7%. It met our marks on 6 bond lengths in graphene's holes (1.2% off on average; 4 are EXAFS fits of N-doped carbon powders) and on adatoms' sites and magnetism (5 of 6 right, but not Co's site). The search can miss a lower path or minimum. A second one, with other random starts and twice the effort, moved 5 of 58 random cases' barriers by over 0.1 eV: one down by 0.4 eV (53%), and four up by 8 to 14%. Another learned potential led DFT to a barrier over 0.1 eV lower in 2 of 27 (by 4 to 5%), and to such a deeper minimum in 1 of 28 (by 7% of its binding). Cells about twice as large moved 10 barriers by 0.05 eV on average (1.5% of their mean, but 45% of the smallest), and their binding energies by up to 7%, though the cases that depend most on the k-mesh weren't among them. In 4 cases VASP, on the same structures, differed by up to 0.02 eV in the barrier (at most 8%) and up to 0.13 eV in the binding energy (29% of that one)."], "members": [{"member": "no defect", "r²SCAN+rVV10": 3.22, "HSE06+rVV10": 3.27, "rev-vdW-DF2": 2.91, "RPBE": 2.95}, {"member": "one S vacancy in the upper face", "note": "In r²SCAN+rVV10 the cell's moment is 2 μB at the upper landing and 0 at the top, so the barrier assumes that the spin changes freely on the way.", "r²SCAN+rVV10": 2.52, "HSE06+rVV10": 2.76, "rev-vdW-DF2": 2.21, "RPBE": 2.29}, {"member": "two S vacancies, one in each face and as close as they can be", "r²SCAN+rVV10": 2.33, "HSE06+rVV10": 2.41, "rev-vdW-DF2": 2.31, "RPBE": 2.29}], "agreement": {"margin": 0.1, "all methods": {"on_each_member's_sign": {"agree": 3, "disagree": 0}, "on_each_pair's_order": {"agree": 2, "disagree": 0, "too_close_to_tell": 1}}, "HSE06+rVV10 against r²SCAN+rVV10": {"on_each_member's_sign": {"agree": 3, "disagree": 0}, "on_each_pair's_order": {"agree": 3, "disagree": 0}, "mean_difference": 0.123, "mean_absolute_difference_as_percent_of_the_mean_size": 4.6, "mean_absolute_difference_in_changes_between_members_as_percent_of_their_mean_size": 21.3}, "rev-vdW-DF2 against r²SCAN+rVV10": {"on_each_member's_sign": {"agree": 3, "disagree": 0}, "on_each_pair's_order": {"agree": 2, "disagree": 0, "too_close_to_tell": 1}, "mean_difference": -0.213, "mean_absolute_difference_as_percent_of_the_mean_size": 7.9, "mean_absolute_difference_in_changes_between_members_as_percent_of_their_mean_size": 32.6}, "RPBE against r²SCAN+rVV10": {"on_each_member's_sign": {"agree": 3, "disagree": 0}, "on_each_pair's_order": {"agree": 2, "disagree": 0, "too_close_to_tell": 1}, "mean_difference": -0.18, "mean_absolute_difference_as_percent_of_the_mean_size": 6.7, "mean_absolute_difference_in_changes_between_members_as_percent_of_their_mean_size": 25.8}}}, {"quantity": "the atom's binding energy in the deepest minimum that was found at the opening with the sheet's atoms in their places, from the free atom (positive where it binds), in eV", "methods_and_checks": ["Plane-wave PAW DFT in our DFT code, on a neutral, free-standing sheet. r²SCAN+rVV10 (in TaS₂ and NbS₂, rev-vdW-DF2) relaxed the minima and paths, which the learned potential PET-MAD-S 1.6 proposed, and the other functionals are single points at its structures. The barriers are unchecked, as we found no measured one for a metal's passage through a known opening. Against related measurements, mostly on supported sheets or bulk crystals, r²SCAN+rVV10 missed two of our marks. Taking a top under the free atom's energy plus 0.3 eV as passable, it gave 4 of 5 reported outcomes (3 of them inferred with DFT's help), but not the only one that was blocked, Au at bilayer silica. For K on graphene it gave a binding 46% (0.46 eV) stronger, and a height just over 7% lower, than those on graphite, against marks of 25% and 7%. It met our marks on 6 bond lengths in graphene's holes (1.2% off on average; 4 are EXAFS fits of N-doped carbon powders) and on adatoms' sites and magnetism (5 of 6 right, but not Co's site). The search can miss a lower path or minimum. A second one, with other random starts and twice the effort, moved 5 of 58 random cases' barriers by over 0.1 eV: one down by 0.4 eV (53%), and four up by 8 to 14%. Another learned potential led DFT to a barrier over 0.1 eV lower in 2 of 27 (by 4 to 5%), and to such a deeper minimum in 1 of 28 (by 7% of its binding). Cells about twice as large moved 10 barriers by 0.05 eV on average (1.5% of their mean, but 45% of the smallest), and their binding energies by up to 7%, though the cases that depend most on the k-mesh weren't among them. In 4 cases VASP, on the same structures, differed by up to 0.02 eV in the barrier (at most 8%) and up to 0.13 eV in the binding energy (29% of that one)."], "members": [{"member": "no defect", "r²SCAN+rVV10": 3.28, "HSE06+rVV10": 3.07, "rev-vdW-DF2": 2.81, "RPBE": 2.27}, {"member": "one S vacancy in the upper face", "r²SCAN+rVV10": 4.58, "HSE06+rVV10": 4.53, "rev-vdW-DF2": 3.95, "RPBE": 3.41}, {"member": "two S vacancies, one in each face and as close as they can be", "r²SCAN+rVV10": 5.3, "HSE06+rVV10": 5.11, "rev-vdW-DF2": 4.69, "RPBE": 4.1}], "agreement": {"margin": 0.1, "all methods": {"on_each_member's_sign": {"agree": 3, "disagree": 0}, "on_each_pair's_order": {"agree": 3, "disagree": 0}}, "HSE06+rVV10 against r²SCAN+rVV10": {"on_each_member's_sign": {"agree": 3, "disagree": 0}, "on_each_pair's_order": {"agree": 3, "disagree": 0}, "mean_difference": -0.15, "mean_absolute_difference_as_percent_of_the_mean_size": 3.4, "mean_absolute_difference_in_changes_between_members_as_percent_of_their_mean_size": 7.9}, "rev-vdW-DF2 against r²SCAN+rVV10": {"on_each_member's_sign": {"agree": 3, "disagree": 0}, "on_each_pair's_order": {"agree": 3, "disagree": 0}, "mean_difference": -0.57, "mean_absolute_difference_as_percent_of_the_mean_size": 13.0, "mean_absolute_difference_in_changes_between_members_as_percent_of_their_mean_size": 7.9}, "RPBE against r²SCAN+rVV10": {"on_each_member's_sign": {"agree": 3, "disagree": 0}, "on_each_pair's_order": {"agree": 3, "disagree": 0}, "mean_difference": -1.13, "mean_absolute_difference_as_percent_of_the_mean_size": 25.7, "mean_absolute_difference_in_changes_between_members_as_percent_of_their_mean_size": 9.4}}}]}